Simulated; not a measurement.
{"formula": "InSe", "space_group": "R3m", "property": "refractive index and optical absorption", "method": {"name": "r²SCAN+rVV10 by independent particles, moved to HSE06's gap, without excitons, local fields, phonons or spin–orbit coupling", "program": "dft", "known_error": "In our tests on 54 crystals with direct gaps over 1.2 eV, it missed the refractive index measured below the gap by 3% on average, while Abbe numbers were about a quarter too high, and absorption near the edge was often only half the measured."}, "notes": ["Local fields would lower the index and the absorption most for light polarised perpendicular to its layers. In our tests on four layered semiconductors, that index less the one within the layers was 0.2 to 0.6 too high, so a large birefringence may be half the real one, and a small one many times too small or of the wrong sign.", "The onsets share the error of HSE06's gap. In our tests on 150 semiconductors to which it gave 1 to 4 eV, HSE06 missed the measured gap by 0.3 eV on average, and was up to about 1 eV too narrow in ionic ones.", "Coordinates of k are in the reciprocal axes of the conventional cell."], "caution": "Some of these results are doubtful; see the notes after them.", "structure": {"cell": {"a": 4.019, "c": 25.252}, "sites": [["In", "3a", 0, 0, 0], ["In", "3a", 0, 0, 0.1103], ["Se", "3a", 0, 0, 0.2832], ["Se", "3a", 0, 0, 0.4938]], "relaxed_in": "r²SCAN+rVV10", "starting_structure": "a calculated one from the Materials Project"}, "values": {"refractive_index_at_long_wavelengths": 2.75, "electronic_permittivity": 7.58, "refractive_index_at_589_nm": 3.0, "refractive_index_at_589_nm_by_polarisation": {"across c": 2.97, "along c": 3.07}, "birefringence_at_long_wavelengths": 0.181, "birefringence_at_589_nm": 0.102, "abbe_number": null, "onset_of_direct_absorption_at_1_per_μm_eV": 1.24, "onset_above_band_gap_eV": 0.09, "onset_of_direct_absorption_at_10_per_μm_eV": 3.14, "direct_absorption_at_589_nm_per_μm": 2.6, "efficiency_of_an_ideal_solar_cell_0.5_μm_thick_by_direct_absorption_percent": 27.6}, "measured": ["Measured: electronic permittivity 7.34 (layered, in the basal plane, reflectivity).", "Measured: electronic permittivity 7 (layered, along c, reflectivity).", "Measured: electronic permittivity 7.4 (in the basal plane)."], "ground_state": {"method": "r²SCAN+rVV10", "program": "dft", "energy_above_hull_meV_per_atom": 0, "magnetic_order": "none"}, "notes_on_the_results": {"notes": ["Every transition is moved up by 0.35 eV, which makes the least direct gap 1.15 eV, as in HSE06. That is also its band gap.", "The transition across r²SCAN+rVV10's least direct gap, at the zone-boundary point k = (0, 0, 1.5), is allowed: its Kane energy 2|p|²/m is 3.1 eV, as a mean over polarisations (0.00 across c and 9.3 along c).", "Some polarisation reaches 1 per μm at 1.17 eV, and at 2.36 eV all of them do, a spread of 1.20 eV. By axis, it is first reached at 2.36 eV across c and 1.17 eV along c.", "Up to 8 eV, the mean ε₂, smoothed, has peaks of 13 at 4.1 eV, 13 at 4.6 eV and 8.8 at 7.1 eV.", "Light of 589 nm lies above the direct gap, so the index there is the real part of a complex one, which we haven't tested and which can change fast with the wavelength. The mean index rises by 0.2310 from 656 to 486 nm, for an Abbe number of 8.7, which doesn't count, since the crystal absorbs at or near those wavelengths.", "Sunlight (AM1.5G) offers 42.5 mA/cm² above the band gap of 1.15 eV, of which a film 500 nm thick on a mirror, with no reflection at its front, absorbs 35.2. With only the radiative loss of a perfect absorber with that gap, a film's efficiency would be 27.6%.", "The remaining notes are on the crystal's structure and ground state.", "At its size, the gap in r²SCAN+rVV10 is typically 20 to 40% too narrow, by our tests, and can be under half the real one."]}, "run_times": {"this_property": ["HSE06 single point (4 atoms, 196 k-points): 19 s on 16 vCPUs (AMD EPYC).", "r²SCAN+rVV10 single point with independent-particle optics, 2 runs (4 atoms, 338 k-points): 16 s (1 k-point for the optics, 8 empty bands) and 10 min (22 empty bands) on 4 vCPUs.", "Together these used 46 vCPU-minutes."]}}